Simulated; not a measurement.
{"reaction": "[CeF(H₂O)₇]³⁺ + e⁻ ⇌ [CeF(H₂O)₇]²⁺", "what": "Reduction of Ce(IV) with 1 × fluoride, at a net charge of +3, to Ce(III), with no proton", "ligand": {"name": "fluoride", "as_a_neutral_molecule": "HF", "SMILES_without_its_movable_protons,_and_with_its_donors_numbered": "[F-:1]"}, "about": "An equilibrium in water at 25 °C and infinite dilution, of the sort that decides what wet etches, cleans and polishes dissolve and keep in solution. A complex here has one central atom, and is given in its lowest form found, with whatever number of bound waters that has. Ions and ligands are crossed to fill series, so many of these species would really precipitate, polymerise or react further, or form too slowly to be seen, and none of that is considered.", "series": ["Reduction of M(IV) with 1 × fluoride, at a net charge of +3, to M(III), with no proton", "Reduction of Ce(IV) with 1 × L, at a net charge of +3, to Ce(III), with no proton", "Reduction of Ce(IV) with n × fluoride, at a net charge of +4 − n, to Ce(III), with no proton", "Reduction of Ce(IV) with 1 × fluoride, at a net charge of q, to Ce(III), with no proton"], "method": {"solvent": "There are two models of the water, both inside a continuum. The fuller one gives each solute 12 explicit outer waters, beyond any that are bound to its centre. The other has no outer waters. The continuum has no hydrogen bonds, and hydrates small or highly charged ions too weakly, so without outer waters a reaction that neutralises charge is often too favourable by many powers of ten.", "structures": "The learned potential OrbMol-v2, with a cheap continuum and corrections from DFT, searched the number of bound waters, the donors, the protons' places, the shape and the conformation. The lowest forms were then relaxed in B3LYP-D4 by PySCF, in C-PCM water with SMD's radii, with def2-SVP on H to F, def2-TZVP on heavier atoms (less the main groups' f functions), and diffuse functions on N, chalcogens and halogens. They were ranked by their free energy in ωB97M-V, the main method, less 8 kJ/mol for each bound water, which is our estimate of its gain from outer waters. The lowest was given outer waters, as were any close second and any likely form with one or two more bound waters, which may last only among outer ones. The lowest of those was then taken, by that method and the potential's vibrations, or by DFT's own where those were in doubt. It's used in every method. The model with no outer waters uses the form from which that cluster was begun, which needn't be its own lowest. Except under its clusters, a species is described below as it is with no outer waters.", "outer_waters": "The learned potential searched about 250 arrangements of the outer waters on that form, and B3LYP-D4 relaxed the whole of the likeliest cluster in which the solute keeps its protons and ligands. Its vibrations are from one-sided differences of DFT's forces, less the potential's estimate of their anharmonic error. A solute X has the chemical potential of X(H₂O)₁₂, less that of (H₂O)₁₂ at a twelfth of the liquid's concentration. One minimum so stands for the liquid's many arrangements. Bound waters may come off as it relaxes, which leaves more than 12 outer ones, and those further ones are subtracted at water's own chemical potential. The solute's conformation isn't searched again among the waters, so it may keep an inner hydrogen bond that they would really open. A free ligand, or an ion with only water's ligands, usually has the mean of two or three independent searches. Any CCSD(T) value with outer waters is ωB97M-V's, plus what CCSD(T) changes in the reaction without them, in which each proton is for this counted as H₃O⁺ less H₂O. There is none if a species has another form among the waters.", "free_energies": "All methods share the terms for nuclear motion: a rigid rotor with B3LYP-D4's unscaled harmonic vibrations, from differences of its forces, with Grimme's free-rotor entropy for modes under about 100 cm⁻¹. Small imaginary wavenumbers, which waters' nearly free turns often give, count as real. The terms include the spin's multiplicity and the symmetry number, which for a complex and its clusters is that of its donors on the nearest ideal polyhedron, halved if it's chiral and its ligand isn't. A linear complex has the whole molecule's, if that is larger. Other forms, conformers and orbital degeneracy aren't counted. Solutes are at 1 mol/L, and water is the pure liquid.", "stand_ins": "So it searched again, with a closed-shell element standing in for the centre, for the forms and outer waters of [CeF(H₂O)₇]³⁺, and for the forms and outer waters of [CeF(H₂O)₇]²⁺. DFT relaxed both results with the real element, and the second was taken if it was clearly lower or a new form.", "energies": "Final energies are single points by PySCF, in the def2-TZVPD basis with density fitting, in SMD's continuum of water at 25 °C, with SMD18's radii for Br and I and at least 2 Å for each metal. Elements past Kr have def2's scalar-relativistic core potentials, and there is no other relativity, no spin–orbit coupling and no counterpoise correction. The second continuum is C-PCM, with 1.2 times the van der Waals radii (1.32 Å for H, and at least 2.4 Å for metals) and no surface tensions. The values in a vacuum are on the same structures. There most ions with two or more negative charges don't bind their last electrons, which only the basis holds in. Ce has def2-TZVP, with no diffuse functions. Open shells are unrestricted. Several fillings of the centre's open shell were tried where its levels lie close. ", "water": "With outer waters, a water molecule's chemical potential is the step from (H₂O)₁₂ to (H₂O)₁₃, by the means of about 16 searches of each. Without them, it's that of one molecule in the continuum, at 55.34 mol/L.", "protons": "With outer waters, the proton's chemical potential is calculated, as the step from (H₂O)₁₂ to H⁺(H₂O)₁₂. Without them it isn't calculated: its hydration free energy is −1112.5 kJ/mol, which Tissandier and colleagues derived from measurements (as given by Kelly, Cramer and Truhlar, J. Phys. Chem. B 111, 408).", "electrons": "The electron is at the standard hydrogen electrode, with H₂ gas at 1 bar calculated in the same method.", "properties": "Charges, spins and Wiberg's bond orders are of ωB97M-V's orbitals in SMD, in intrinsic atomic orbitals that are built on the free atoms' Hartree–Fock orbitals. The frontier levels are that calculation's too, where the lowest empty one is often a diffuse state, and the dipole is about the centre of mass.", "tests": "Of 464 species that were searched again with twice the starts, 13 came out over 14 kJ/mol lower with outer waters, which is 2.5 powers of ten in a constant, and 13 as much higher. The largest fall was 25 kJ/mol. Of 925 searches of outer waters on ions that had several, 1 ended over 25 kJ/mol above their middle one, or the lower of two. Such a stray is left out, but wouldn't be noticed in a complex with a ligand, which nearly always has only one. In 189 reactions with no outer waters, ωB97M-V/def2-QZVPPD was 2.9 kJ/mol from the main method on average (4.2% of their free energies' mean size). In 189 reactions with no outer waters, ωB97M-V by Psi4 was 0.9 kJ/mol from the main method on average (1.3% of their free energies' mean size).", "runs": "The runs below include those on rival forms, whose warnings needn't apply to the forms that are used."}, "doubts": ["Some of these results are doubtful; see the notes after them."], "results": [{"model": "with 12 outer waters", "equation": "[CeF(H₂O)₇]³⁺ + e⁻ ⇌ [CeF(H₂O)₇]²⁺", "known_error": "Against 76 potentials that were measured, or follow from measured constants, ωB97M-V's values with 12 outer waters were 0.20 V off on average (34% of their mean size), with a mean error of +0.12. The other methods' average misses were: PBE0-D3(BJ) 0.19, r²SCAN-D4 0.31, CCSD(T) 0.08 (on 12). Between like-charged cases that differ only in the ion or the ligand, the 104 changes were off by 35% of their measured mean size, and 96% of the 83 of 0.2 V or more had the right sign. Within one oxidation state, the 46 changes were off by 14% of their measured mean size, and 100% of the 35 of 0.2 V or more had the right sign. The check of ωB97M-V, whose marks were 0.3 V, 50% and 85%, was passed. For the 11 with this case's charges, the mean error was +0.10, with a standard deviation of 0.11. For the 3 with this ion, the mean error was +0.38. Too few have this ligand to give an error for those.", "scatter": "Independent searches of one solute's outer waters scatter by about 6 kJ/mol, which here is a standard deviation of about 0.08 in the value.", "standard potential against the hydrogen electrode, in V": {"ωB97M-V": 1.88, "PBE0-D3(BJ)": 1.96, "r²SCAN-D4": 0.98}, "agreement": "The 3 methods agree in sign, and span 0.98, or 52% of ωB97M-V's value. They share the structures and the model of the water, whose errors aren't in that spread."}, {"model": "with no outer waters", "equation": "[CeF(H₂O)₇]³⁺ + e⁻ ⇌ [CeF(H₂O)₇]²⁺", "known_error": "Against 76 potentials that were measured, or follow from measured constants, ωB97M-V's values with no outer waters were 0.47 V off on average (83% of their mean size), with a mean error of +0.43. The other methods' average misses were: PBE0-D3(BJ) 0.36, r²SCAN-D4 0.27, LC-ωPBE-D3(BJ) 0.44, CCSD(T) 0.29 (on 12). Between like-charged cases that differ only in the ion or the ligand, the 104 changes were off by 29% of their measured mean size, and 99% of the 83 of 0.2 V or more had the right sign. Within one oxidation state, the 46 changes were off by 18% of their measured mean size, and 100% of the 35 of 0.2 V or more had the right sign. The check of ωB97M-V, whose marks were 0.3 V, 50% and 85%, was missed. For the 11 with this case's charges, the mean error was +0.71, with a standard deviation of 0.29. For the 3 with this ion, the mean error was +0.79. Too few have this ligand to give an error for those.", "standard potential against the hydrogen electrode, in V": {"ωB97M-V": 2.32, "PBE0-D3(BJ)": 2.2, "r²SCAN-D4": 1.29, "LC-ωPBE-D3(BJ)": 2.61}, "agreement": "The 4 methods agree in sign, and span 1.32, or 57% of ωB97M-V's value. They share the structures and the model of the water, whose errors aren't in that spread.", "in_another_continuum": {"ωB97M-V in C-PCM": 2.91}}], "free_energy's_parts_kJ_per_mol, with H₂ as the reductant": {"ωB97M-V energy in a vacuum": -24.2, "ωB97M-V SMD solvation": 960.5, "the protons' cited hydration": -1112.5, "B3LYP-D4 nuclear motion, with spin and symmetry": -47.8, "total with no outer waters": -223.9, "ωB97M-V change to the model with outer waters": 42.6, "total with 12 outer waters": -181.3}, "species": [{"species": "[CeF(H₂O)₇]³⁺", "spin": "singlet", "coordination_number": 8, "shape": "square antiprismatic", "bonds_to_the_centre": [{"donor": "F", "B3LYP-D4_lengths_Å": [2.047], "ωB97M-V_bond_orders": [1.11]}, {"donor": "H₂O", "B3LYP-D4_lengths_Å": [2.435, 2.445, 2.447, 2.45, 2.464, 2.467, 2.474], "ωB97M-V_bond_orders": [0.44, 0.44, 0.43, 0.43, 0.42, 0.42, 0.41]}], "ωB97M-V_charges_e": {"Ce": 1.58, "F": -0.34, "H₂O, on average": 0.25}, "most_positive_proton": {"on": "O", "ωB97M-V_charge_e": 0.445, "B3LYP-D4_bond_length_Å": 0.972}, "ωB97M-V_levels_eV": {"highest filled": -12.682, "lowest empty": -3.069}, "ωB97M-V_dipole_D": 14.67, "ωB97M-V_SMD_solvation_energy_kJ_per_mol": -1959.4, "B3LYP-D4_zero_point_energy_kJ_per_mol": 448.8, "symmetry_number": 1, "searched": {"relaxations by the learned potential": 396, "constitutions ranked by DFT": 25, "forms that DFT began to relax": 12}, "other_forms": [{"form": "[CeF(H₂O)₈]³⁺", "spin": "singlet", "shape": "tricapped trigonal prismatic", "donors": {"F": 1, "H₂O": 8}, "free_energy_above_it_with_no_outer_waters_kJ_per_mol": {"ωB97M-V": 2.8, "PBE0-D3(BJ)": 8.7, "r²SCAN-D4": 0.2, "LC-ωPBE-D3(BJ)": 11.0}}, {"form": "[CeF(H₂O)₆]³⁺", "spin": "singlet", "shape": "pentagonal bipyramidal", "donors": {"F": 1, "H₂O": 6}, "free_energy_above_it_with_no_outer_waters_kJ_per_mol": {"ωB97M-V": 14.9, "PBE0-D3(BJ)": 10.0, "r²SCAN-D4": 19.3, "LC-ωPBE-D3(BJ)": 7.3}}], "B3LYP-D4_harmonic_wavenumbers_cm⁻¹": "34 59 75 84 101 102 111 122 125 130 141 144 149 153 156 167 171 182 202 223 238 248 258 262 276 283 305 331 340 345 352 356 409 454 492 493 508 514 517 541 555 636 1550 1558 1559 1560 1566 1566 1572 3720 3724 3725 3727 3729 3730 3734 3804 3808 3808 3810 3811 3812 3815", "B3LYP-D4_atoms_Å": "Ce 0.000 0.000 0.000; F 0.364 -1.449 -1.400; O 0.109 2.398 0.570; O 0.209 1.217 -2.110; O 2.355 0.649 -0.144; O -0.627 0.257 2.369; O 1.309 -1.604 1.311; O -2.241 0.828 -0.476; O -1.665 -1.776 0.440; H -2.914 0.715 0.217; H -1.128 1.055 2.611; H -2.333 -1.596 1.123; H -0.158 0.828 -2.922; H 0.858 2.664 1.131; H 2.562 1.499 -0.569; H 2.071 -2.033 0.886; H -2.314 1.746 -0.786; H -0.686 2.782 0.976; H -1.069 -0.490 2.807; H -1.283 -2.642 0.665; H 2.878 0.613 0.675; H 1.611 -1.317 2.190; H -0.049 2.154 -2.111", "forms_compared_with_outer_waters": {"about": "Each is from its own search, and as DFT left it. Their free energies are by ωB97M-V and the learned potential's vibrations, and are unsure by about 10 kJ/mol. ", "forms": [{"form": "[CeF(H₂O)₇]³⁺", "spin": "singlet", "shape": "square antiprismatic", "donors": {"F": 1, "H₂O": 7}, "free_energy_kJ_per_mol": 0}, {"form": "[CeF(H₂O)₇]³⁺", "spin": "singlet", "shape": "dodecahedral", "donors": {"F": 1, "H₂O": 7}, "free_energy_kJ_per_mol": 3}]}, "its_clusters_with_outer_waters": [{"hydrogen_bonds_given_to_the_outer_waters": 12, "hydrogen_bonds_taken_from_them": 1, "ωB97M-V_charge_on_them_e": 0.83, "B3LYP-D4_bonds_to_the_centre_Å": {"F": [2.071], "H₂O": [2.344, 2.422, 2.443, 2.504, 2.505, 2.507, 2.508]}, "ωB97M-V_chemical_potential_less_that_with_no_outer_waters_kJ_per_mol": -41.8}], "the_first_cluster's_B3LYP-D4_atoms_Å": "Ce 0.000 0.000 0.000; F 1.865 -0.576 -0.692; O -1.327 2.065 0.505; O 0.777 1.914 -1.418; O 1.288 1.325 1.567; O -2.245 -0.562 0.967; O 0.401 -1.410 1.953; O -1.355 0.034 -1.913; O -0.347 -2.371 -0.726; H -2.138 -0.595 -1.998; H -2.297 -0.171 1.882; H -0.809 -2.506 -1.568; H 0.029 2.290 -1.941; H -1.347 2.257 1.456; H 1.359 2.285 1.342; H -0.248 -2.148 2.025; H -1.574 0.915 -2.319; H -2.264 1.918 0.251; H -2.939 -0.063 0.471; H -0.852 -2.880 -0.044; H 0.967 1.229 2.499; H 0.355 -0.888 2.795; H 1.083 2.649 -0.836; O -2.504 4.984 1.108; H -2.804 4.619 0.243; H -1.538 5.034 1.036; O -3.350 -1.656 -2.116; H -4.163 -1.100 -2.151; H -3.415 -2.146 -1.281; O 0.213 0.470 3.877; H -0.770 0.599 3.857; H 0.492 0.499 4.804; O -5.521 2.060 1.947; H -4.790 2.507 2.437; H -5.798 1.326 2.517; O -3.287 3.238 3.037; H -2.961 3.873 2.343; H -3.364 3.755 3.853; O -3.960 1.333 -0.145; H -4.494 0.927 -0.866; H -4.593 1.530 0.594; O 1.473 3.799 0.482; H 2.314 4.283 0.489; H 0.786 4.465 0.651; O -2.423 0.671 3.386; H -3.040 0.271 4.019; H -2.725 1.608 3.270; O -1.616 -3.217 1.501; H -2.295 -2.517 1.449; H -2.045 -4.012 1.851; O -1.522 2.556 -2.778; H -2.209 3.099 -2.315; H -1.569 2.790 -3.717; O -5.441 0.138 -2.160; H -5.552 0.629 -2.990; H -6.334 -0.154 -1.916; O -3.409 3.817 -1.251; H -4.156 4.259 -1.684; H -3.767 2.973 -0.884"}, {"species": "[CeF(H₂O)₇]²⁺", "spin": "doublet", "spins_tried": ["doublet"], "ωB97M-V_⟨S²⟩": 0.75, "coordination_number": 8, "shape": "distorted dodecahedral", "bonds_to_the_centre": [{"donor": "F", "B3LYP-D4_lengths_Å": [2.187], "ωB97M-V_bond_orders": [0.75]}, {"donor": "H₂O", "B3LYP-D4_lengths_Å": [2.585, 2.596, 2.599, 2.613, 2.615, 2.65, 2.677], "ωB97M-V_bond_orders": [0.3, 0.29, 0.29, 0.28, 0.28, 0.26, 0.24]}], "ωB97M-V_charges_e": {"Ce": 1.49, "F": -0.57, "H₂O, on average": 0.16}, "ωB97M-V_spin_on_the_centre": 1.01, "most_positive_proton": {"on": "O", "ωB97M-V_charge_e": 0.429, "B3LYP-D4_bond_length_Å": 0.971}, "ωB97M-V_levels_eV": {"highest filled": -8.796, "lowest empty": 0.212}, "ωB97M-V_dipole_D": 16.91, "ωB97M-V_SMD_solvation_energy_kJ_per_mol": -998.8, "B3LYP-D4_zero_point_energy_kJ_per_mol": 432.6, "symmetry_number": 1, "searched": {"relaxations by the learned potential": 528, "constitutions ranked by DFT": 29, "forms that DFT began to relax": 17}, "other_forms": [{"form": "[CeF(H₂O)₈]²⁺", "spin": "doublet", "shape": "tricapped trigonal prismatic", "donors": {"F": 1, "H₂O": 8}, "free_energy_above_it_with_no_outer_waters_kJ_per_mol": {"ωB97M-V": 4.0, "PBE0-D3(BJ)": 9.6, "r²SCAN-D4": 3.9, "LC-ωPBE-D3(BJ)": 11.1}}, {"form": "[CeF(H₂O)₆]²⁺", "spin": "doublet", "shape": "pentagonal bipyramidal", "donors": {"F": 1, "H₂O": 6}, "free_energy_above_it_with_no_outer_waters_kJ_per_mol": {"ωB97M-V": 7.3, "PBE0-D3(BJ)": 2.1, "r²SCAN-D4": 11.1, "LC-ωPBE-D3(BJ)": 1.0}}], "B3LYP-D4_harmonic_wavenumbers_cm⁻¹": "35i 31 45 48 58 68 72 73 78 84 86 86 93 99 112 115 118 128 130 142 187 198 210 214 232 244 248 249 263 267 269 273 274 276 357 368 379 383 387 391 398 404 1558 1562 1565 1565 1569 1572 1574 3756 3757 3759 3759 3760 3761 3761 3836 3836 3838 3838 3838 3840 3841", "B3LYP-D4_atoms_Å": "Ce 0.000 0.000 0.000; F 0.113 1.568 1.521; O -1.619 -0.880 1.856; O -1.298 -2.215 -0.760; O -2.391 0.712 -0.728; O 1.316 -1.223 -1.948; O 0.182 1.868 -1.794; O 1.313 -1.779 1.339; O 2.494 0.776 -0.085; H -1.864 -1.811 1.740; H -1.336 -0.799 2.780; H -0.718 -2.968 -0.954; H -1.833 -2.101 -1.562; H -2.560 0.812 -1.679; H -3.109 0.149 -0.398; H 0.732 -1.691 -2.565; H 1.868 -0.651 -2.505; H 1.087 2.049 -2.092; H -0.345 1.784 -2.605; H 2.074 -2.184 0.892; H 0.793 -2.521 1.687; H 2.844 1.133 0.746; H 3.154 0.130 -0.383", "forms_compared_with_outer_waters": {"about": "Each is from its own search, and as DFT left it. Their free energies are by ωB97M-V and the learned potential's vibrations, and are unsure by about 10 kJ/mol. ", "forms": [{"form": "[CeF(H₂O)₇]²⁺", "spin": "doublet", "shape": "square antiprismatic", "donors": {"F": 1, "H₂O": 7}, "free_energy_kJ_per_mol": 0}, {"form": "[CeF(H₂O)₈]²⁺", "spin": "doublet", "shape": "tricapped trigonal prismatic", "donors": {"F": 1, "H₂O": 8}, "free_energy_kJ_per_mol": 9}]}, "its_clusters_with_outer_waters": [{"hydrogen_bonds_given_to_the_outer_waters": 13, "hydrogen_bonds_taken_from_them": 6, "ωB97M-V_charge_on_them_e": 0.44, "B3LYP-D4_bonds_to_the_centre_Å": {"F": [2.307], "H₂O": [2.53, 2.57, 2.6, 2.636, 2.641, 2.656, 2.669]}, "ωB97M-V_chemical_potential_less_that_with_no_outer_waters_kJ_per_mol": -6.3}], "the_first_cluster's_B3LYP-D4_atoms_Å": "Ce 0.000 0.000 0.000; F -0.064 1.814 1.425; O -1.265 -1.017 2.119; O -1.177 -2.288 -0.597; O -2.516 0.598 -0.268; O 1.164 -1.053 -2.118; O -0.393 1.790 -1.801; O 1.617 -1.558 1.167; O 2.424 1.061 -0.232; H -2.173 -1.244 1.824; H -1.371 -0.300 2.793; H -0.617 -3.023 -0.252; H -1.216 -2.379 -1.575; H -2.786 0.861 -1.161; H -3.097 -0.154 -0.016; H 0.452 -1.562 -2.570; H 1.467 -0.417 -2.811; H 0.442 2.243 -2.050; H -0.713 1.369 -2.636; H 2.553 -1.475 0.874; H 1.354 -2.496 1.019; H 2.576 1.659 0.541; H 3.123 0.366 -0.180; O -1.111 -2.096 -3.329; H -1.041 -2.735 -4.054; H -1.190 -1.198 -3.744; O 0.451 -4.008 0.766; H 0.025 -4.039 1.661; H 0.823 -4.886 0.595; O -3.500 -1.772 0.661; H -2.800 -2.216 0.125; H -4.268 -2.361 0.687; O -0.783 -3.559 3.129; H -0.187 -3.543 3.893; H -0.912 -2.612 2.881; O 2.181 2.654 -2.394; H 2.628 3.512 -2.345; H 2.448 2.139 -1.591; O -1.395 1.240 3.645; H -0.862 1.604 2.898; H -0.813 1.274 4.418; O 3.373 -2.704 -1.980; H 3.836 -2.633 -2.828; H 2.555 -2.158 -2.085; O 4.084 -1.090 0.054; H 4.027 -1.717 -0.713; H 4.978 -1.158 0.418; O 1.791 0.661 -4.173; H 2.512 0.450 -4.786; H 2.063 1.476 -3.687; O -0.980 0.475 -4.155; H -1.500 0.904 -4.876; H -0.033 0.555 -4.402; O 2.346 2.804 1.872; H 2.696 2.482 2.716; H 1.400 2.521 1.856; O -2.530 1.648 -6.105; H -2.436 1.237 -6.979; H -2.319 2.584 -6.254"}], "notes_on_the_results": {"doubts": ["[CeF(H₂O)₇]²⁺: In a cluster with outer waters: It has an imaginary wavenumber of 112i cm⁻¹, which was counted as real, so it may not be a minimum."]}, "run_times": ["a search by a learned potential (OrbMol-v2, with a cheap continuum), with single points by B3LYP-D4 in C-PCM water in PySCF, 3 runs (3 to 29 atoms): 18 to 586 s each on 8 vCPUs (AMD EPYC).", "relaxation of the likeliest forms by B3LYP-D4 in C-PCM water, in PySCF, 6 runs (20 to 29 atoms): 446 to 1,950 s each on 16 vCPUs (AMD EPYC, Intel Xeon).", "a search by a learned potential (OrbMol-v2, with a cheap continuum), with single points and forces by B3LYP-D4 in C-PCM water in PySCF, 2 runs (26 to 29 atoms): 849 to 887 s each on 8 vCPUs (AMD EPYC).", "a search by a learned potential (OrbMol-v2, with a cheap continuum and a closed-shell stand-in for the centre), with single points and forces by B3LYP-D4 in C-PCM water in PySCF, 2 runs (26 atoms): 699 to 1,057 s each on 8 vCPUs (AMD EPYC, Intel Xeon).", "relaxation of the likeliest forms by B3LYP-D4 in C-PCM water, in PySCF (3 atoms): 17 s on 4 vCPUs (AMD EPYC).", "vibrations by B3LYP-D4 in C-PCM water, in PySCF, 2 runs (2 to 3 atoms): 5 to 7 s each on 4 vCPUs (AMD EPYC).", "def2-TZVPD single points in PySCF, in four functionals in SMD water, and in ωB97M-V also in C-PCM and a vacuum, 11 runs (2 to 26 atoms): 5 to 1,627 s each on 4 vCPUs (AMD EPYC, Intel Xeon).", "def2-TZVPD single points in PySCF, in four functionals in SMD water, and in ωB97M-V also in C-PCM and a vacuum (29 atoms): 872 s on 8 vCPUs (AMD EPYC).", "vibrations by B3LYP-D4 in C-PCM water, in PySCF, 5 runs (20 to 26 atoms): 504 to 1,871 s each on 16 vCPUs (AMD EPYC, Intel Xeon).", "a search of outer waters by a learned potential (OrbMol-v2, with a cheap continuum), 4 runs (59 to 62 atoms): 1,170 to 1,805 s each on 32 vCPUs (AMD EPYC).", "relaxation with outer waters by B3LYP-D4 in C-PCM water, in PySCF, 8 runs (59 to 62 atoms): 1,249 to 2,189 s each on 32 vCPUs (AMD EPYC, Intel Xeon).", "a search of outer waters by a learned potential (OrbMol-v2, with a cheap continuum), with a closed-shell stand-in for the centre, 4 runs (59 to 62 atoms): 1,237 to 2,056 s each on 32 vCPUs (AMD EPYC, Intel Xeon).", "def2-TZVPD single points in PySCF, in three functionals in SMD water, 4 runs (59 to 62 atoms): 1,329 to 1,813 s each on 32 vCPUs (AMD EPYC, Intel Xeon).", "vibrations with outer waters by B3LYP-D4 in C-PCM water, in PySCF, 8 runs (59 atoms): 1,674 to 4,150 s each on 32 vCPUs (AMD EPYC, Intel Xeon).", "a search by a learned potential (OrbMol-v2, with a cheap continuum and a closed-shell stand-in for the centre), with single points by B3LYP-D4 in C-PCM water in PySCF (26 atoms): 783 s on 8 vCPUs (AMD EPYC).", "vibrations by B3LYP-D4 in C-PCM water, in PySCF (26 atoms): 554 s on 32 vCPUs (AMD EPYC).", "relaxation by B3LYP-D4 in C-PCM water, in PySCF (2 atoms): 17 s on 4 vCPUs (AMD EPYC)."]}